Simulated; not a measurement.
{"formula": "Cs5Nb2S4Cl9", "space_group": "Immm", "property": "large polarons", "method": {"name": "r²SCAN+rVV10, by Fröhlich's model and Feynman's solution of it, from the band masses, the Born charges and the vibrations at Γ, with the response to a field in r²SCAN", "program": "dft", "known_error": "In our tests on six simple semiconductors and halides, the electrons' coupling lay within 20% of the value that follows from measurements in five (listed by Devreese, arXiv:cond-mat/0004497) and was half of it in CuCl (whose measured phonon we took from memory), and holes, edges of d or f bands and compounds of Pb, Bi or Po weren't tested."}, "notes": ["Masses are in electron masses, at the polar phonons' energy from each band edge, and α is the Fröhlich coupling. The model leaves out short-range forces, which can trap a carrier whatever its α.", "Here k is in the reciprocal vectors of the cell that is given.", "The remaining notes are on the crystal's structure and ground state.", "The gap in r²SCAN+rVV10 is typically 20 to 30% too narrow, by our tests."], "caution": "Some of these results are doubtful; see the notes after them.", "structure": {"cell": {"a": 7.167, "b": 10.336, "c": 16.25}, "sites": [["Cs", "2a", 0, 0, 0], ["Cs", "8l", 0, 0.2798, 0.3369], ["Nb", "4j", 0.5, 0, 0.4106], ["S", "8n", 0.2475, 0.4029, 0], ["Cl", "2b", 0, 0.5, 0.5], ["Cl", "8l", 0, 0.254, 0.1295], ["Cl", "8m", 0.2596, 0, 0.2962]], "relaxed_in": "r²SCAN+rVV10", "starting_structure": "a calculated one from the Materials Project"}, "values": {"electron_frohlich_coupling": null, "electron_polaron_binding_meV": null, "electron_polaron_mass_m_e": null, "hole_frohlich_coupling": 10.2, "hole_polaron_binding_meV": null, "hole_polaron_mass_m_e": null, "mean_longitudinal_polar_phonon_meV": 17}, "ground_state": {"method": "r²SCAN+rVV10", "program": "dft", "energy_above_hull_meV_per_atom": 0, "magnetic_order": "none"}, "notes_on_the_results": {"notes": ["ε∞ is 3.22 and ε₀ is 5.79, and 1/ε∞ − 1/ε₀, as a mean over directions, is 0.138. The longitudinal polar modes that screen most lie between 9 and 38 meV. One mean stands for them only roughly.", "Electrons, at the zone-boundary point k = (0.5, 0.5, 0): the conductivity mass is 4.1, and α uses ⟨√m⟩² = 16. Summed over the polar modes, α is 15.30, and with a mean phonon of 18 meV the length √(ħ/2mω) is 3.5 Å. The polaron is bound by 512 meV, and its mass is 29000. With the band's anisotropy, the coupling is taken to add to the polaron's mass as α = 24.85 would in a round band. By direction and band, the masses run from about 1.8 to 280 or more, so one mass stands for them only roughly. The polaron's binding and mass are unsure, since so strongly coupled a carrier may well trap itself and hop, which a large polaron's model doesn't describe. None of these numbers for the electrons counts as a value, since in some directions their band turns back short of the energy at which its mass is fitted, which can make the conductivity mass several times too light.", "Holes, at the zone-boundary point k = (0.5, 0.5, 0): the conductivity mass is 2.4, and α uses ⟨√m⟩² = 7.3. Summed over the polar modes, α is 10.23, and with a mean phonon of 18 meV the length √(ħ/2mω) is 5.3 Å. The polaron is bound by 258 meV, and its mass is 6300. With the band's anisotropy, the coupling is taken to add to the polaron's mass as α = 19.64 would in a round band. By direction and band, the masses run from about 0.89 to 120 or more, so one mass stands for them only roughly. The polaron's binding and mass count as no value, since so strongly coupled a carrier may well trap itself and hop, which a large polaron's model doesn't describe."]}, "run_times": {"this_property": ["r²SCAN+rVV10 finite-difference Γ-point phonons with their ground state (20 atoms, 24 k-points): 2.0 min on 16 vCPUs (AMD EPYC).", "r²SCAN DFPT permittivity and Born charges with their ground state (20 atoms, 24 k-points, further k-points of its own for the field's response): 22 s on 16 vCPUs (AMD EPYC).", "r²SCAN+rVV10 single point with band energies (20 atoms, 24 k-points, bands at 91 k-points): 21 s on 16 vCPUs (AMD EPYC).", "Together these used 43 vCPU-minutes."]}}